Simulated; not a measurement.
{"formula": "BiB3O6", "space_group": "C2", "property": "relaxed structure and ground state", "method": {"name": "MS2", "program": "VASP 6.6.1", "in_general": "The crystal is relaxed with density functional theory in VASP, a plane-wave PAW code, using MS2, a meta-GGA functional, with spin. DFT starts from a learned potential's guess (PET-MAD or PET-OMat) where that lies near the starting structure, and from the starting structure too where the guess goes far. A few collinear magnetic orders are tried wherever a moment survives, and the relaxation keeps the starting symmetry unless such an order lowers it. All this is at 0 K, for perfectly ordered crystals, without zero-point energy, spin–orbit coupling, a Hubbard U or long-range dispersion forces. VASP gives the energies, forces and stresses, and our own optimiser moves the atoms and the cell, with the stress corrected for the finite cutoff. In our tests, runs on one structure settled in states up to 0.17 eV per atom apart, and volumes were up to 8% too small.", "caveats": ["Spin–orbit coupling, which is left out, may narrow this gap. In our tests on 266 insulators with bismuth, pooled over methods from PBE and r²SCAN to hybrids and G₀W₀, it took 0.45 eV off the gap in the median, and up to 1.7."]}, "values": {"volume_Å3_per_atom": 11.49, "density_g_per_cm3": 4.88, "formation_energy_eV_per_atom": -2.168, "band_gap_eV": 4.07, "least_direct_gap_eV": 4.55, "magnetic_order": "none"}, "structure": {"cell": {"a": 6.984, "b": 5.205, "c": 6.556, "beta": 105.36}, "sites": [["Bi", "2a", 0, 0, 0], ["B", "2b", 0, 0.7277, 0.5], ["B", "4c", 0.2496, 0.5679, 0.3058], ["O", "4c", 0.0929, 0.8969, 0.6834], ["O", "4c", 0.1509, 0.5649, 0.455], ["O", "4c", 0.212, 0.7081, 0.1231]], "relaxed_in": "MS2", "starting_structure": "a measured one from the Crystallography Open Database", "before_relaxation": {"space_group": "C2", "cell": {"a": 7.116, "b": 4.993, "c": 6.508, "beta": 105.62}, "sites": [["Bi", "2a", 0, 0, 0], ["B", "2b", 0, 0.709, 0.5], ["B", "4c", 0.248, 0.556, 0.306], ["O", "4c", 0.092, 0.885, 0.684], ["O", "4c", 0.146, 0.541, 0.451], ["O", "4c", 0.208, 0.706, 0.124]]}}, "measured": ["Measured at an unlisted temperature: a = 7.116 Å, b = 4.993 Å, c = 6.508 Å and β = 105.62° (Acta Crystallographica C 40, 343, 1984; COD 2018871). The relaxed volume is 3.2% larger. In the measured cell, the relaxed fractional coordinates put every atom within 0.08 Å of its measured place."], "notes_on_the_results": {"notes": ["Relaxed BiB₃O₆: space group C2, 10 atoms in the primitive cell, 11.49 Å³ per atom, 4.88 g/cm³", "Neighbours: Bi has 6 O (2 at 2.13, 2 at 2.39 and 2 at 2.59 Å, the nearest two 89° apart). B1 has 4 O (2 at 1.44 and 2 at 1.49 Å). B2 has 3 O (1 at 1.34, 1 at 1.37 and 1 at 1.40 Å). O1 has 2 B at 1.40 and 1.49 Å (126° apart) and 1 Bi at 2.39 Å. O2 has 2 B at 1.34 and 1.44 Å (134° apart). O3 has 1 B at 1.37 Å and 2 Bi at 2.13 and 2.59 Å.", "Formation energy: −2.168 eV per atom, from rhombohedral Bi (space group R-3m), α-rhombohedral B (space group R-3m) and O₂ molecules.", "Magnetism: no moments survive from a start with parallel spins.", "Band gap (MS2): 4.07 eV, indirect, from a point near k = (0.96, 0, −0.32) to the zone-boundary point k = (0, 0, 0.5). The least direct gap is 4.55 eV, at the zone-boundary point k = (1, 0, 0). Spin–orbit coupling, which is left out, may narrow this gap. In our tests on 266 insulators with bismuth, pooled over methods from PBE and r²SCAN to hybrids and G₀W₀, it took 0.45 eV off the gap in the median, and up to 1.7. Here k is in the reciprocal axes of the conventional cell."]}, "run_times": {"this_calculation": ["VASP, MS2 single point, 2 runs (10 atoms): 87 s (180 k-points) and 96 s (48 k-points, spin-polarised, light settings) on 4 vCPUs.", "The learned potential PET-OMat, finite-difference Hessian to precondition DFT's relaxation (10 atoms): 12 s on 4 vCPUs (AMD EPYC).", "VASP, MS2 relaxation (10 atoms, 48 k-points, 5 steps): 2.8 min on 4 vCPUs (AMD EPYC).", "VASP, MS2 single point with band energies (10 atoms, 96 k-points, bands at 221 k-points): 7.6 min on 4 vCPUs (AMD EPYC).", "Together these used 55 vCPU-minutes."]}}